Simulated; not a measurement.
{"formula": "C24H18Cl4N2O8", "space_group": "P-1", "property": "electric field gradients and quadrupole couplings", "method": {"name": "r²SCAN+rVV10", "program": "dft", "known_error": "In our tests on 74 crystals, 83 quadrupole couplings of various elements lay typically 10% from the measured ones, and within 25% four times in five, though small ones can be far off."}, "notes": ["The gradients are for atoms at rest. Vzz is the tensor's principal value of largest size. A coupling is the size of eQVzz/h, for the isotope's tabulated quadrupole moment Q (Stone, IAEA, INDC(NDS)-0833, 2021). A site's number counts its element's sites in the structure's order.", "Our tests had no ²H, and no ¹⁴N in a molecule. Where water or a CH₃, NH₃ or NH₄ group turns, a measured coupling is an average, and can be far smaller."], "caution": "Some of these results are doubtful; see the notes after them.", "structure": {"cell": {"a": 4.975, "b": 9.325, "c": 13.137, "alpha": 96.86, "beta": 100.05, "gamma": 104.4}, "sites": [["C", "2i", 0.0172, 0.388, 0.3719], ["C", "2i", 0.0487, 0.0942, 0.9212], ["C", "2i", 0.0918, 0.5536, 0.2382], ["C", "2i", 0.1154, 0.8715, 0.994], ["C", "2i", 0.1379, 0.0205, 0.4123], ["C", "2i", 0.141, 0.4314, 0.2808], ["C", "2i", 0.1371, 0.1003, 0.5978], ["C", "2i", 0.1508, 0.9684, 0.9198], ["C", "2i", 0.2598, 0.1156, 0.5132], ["C", "2i", 0.3067, 0.3526, 0.235], ["C", "2i", 0.3682, 0.5234, 0.1142], ["C", "2i", 0.4227, 0.3989, 0.1515], ["H", "2i", 0.0365, 0.3793, 0.733], ["H", "2i", 0.1057, 0.7298, 0.645], ["H", "2i", 0.1225, 0.5438, 0.6093], ["H", "2i", 0.1531, 0.1596, 0.7496], ["H", "2i", 0.1548, 0.6843, 0.1248], ["H", "2i", 0.1852, 0.4023, 0.4412], ["H", "2i", 0.3428, 0.2537, 0.2648], ["H", "2i", 0.4505, 0.5724, 0.0518], ["H", "2i", 0.4498, 0.6624, 0.885], ["O", "2i", 0.0796, 0.1867, 0.8586], ["O", "2i", 0.2063, 0.7592, 0.9964], ["O", "2i", 0.2431, 0.0308, 0.3351], ["O", "2i", 0.2454, 0.1888, 0.6877], ["N", "2i", 0.2034, 0.5949, 0.1574], ["Cl", "2i", 0.3458, 0.9341, 0.8267], ["Cl", "2i", 0.428, 0.7472, 0.4769]], "relaxed_in": "r²SCAN+rVV10", "starting_structure": "a measured one from the Crystallography Open Database"}, "values": {"sites": {"C1": {"Vzz_1e21_V_per_m2": 0.96, "asymmetry": 0.29}, "C2": {"Vzz_1e21_V_per_m2": 3.36, "asymmetry": 0.58}, "C3": {"Vzz_1e21_V_per_m2": -3.01, "asymmetry": 0.82}, "C4": {"Vzz_1e21_V_per_m2": 3.66, "asymmetry": 0.32}, "C5": {"Vzz_1e21_V_per_m2": 3.68, "asymmetry": 0.17}, "C6": {"Vzz_1e21_V_per_m2": 3.12, "asymmetry": 0.13}, "C7": {"Vzz_1e21_V_per_m2": -3.07, "asymmetry": 0.62}, "C8": {"Vzz_1e21_V_per_m2": 4.2, "asymmetry": 0.03}, "C9": {"Vzz_1e21_V_per_m2": 3.77, "asymmetry": 0.14}, "C10": {"Vzz_1e21_V_per_m2": 4.15, "asymmetry": 0.09}, "C11": {"Vzz_1e21_V_per_m2": -3.17, "asymmetry": 0.78}, "C12": {"Vzz_1e21_V_per_m2": 3.32, "asymmetry": 0.25}, "H1": {"Vzz_1e21_V_per_m2": 2.78, "asymmetry": 0.08, "isotope": "2H", "quadrupole_coupling_size_MHz": 0.192, "highest_NQR_line_MHz": 0.148}, "H2": {"Vzz_1e21_V_per_m2": 2.76, "asymmetry": 0.02, "isotope": "2H", "quadrupole_coupling_size_MHz": 0.191, "highest_NQR_line_MHz": 0.144}, "H3": {"Vzz_1e21_V_per_m2": 2.8, "asymmetry": 0.05, "isotope": "2H", "quadrupole_coupling_size_MHz": 0.194, "highest_NQR_line_MHz": 0.148}, "H4": {"Vzz_1e21_V_per_m2": 1.9, "asymmetry": 0.09, "isotope": "2H", "quadrupole_coupling_size_MHz": 0.131, "highest_NQR_line_MHz": 0.101}, "H5": {"Vzz_1e21_V_per_m2": 2.44, "asymmetry": 0.07, "isotope": "2H", "quadrupole_coupling_size_MHz": 0.168, "highest_NQR_line_MHz": 0.129}, "H6": {"Vzz_1e21_V_per_m2": 2.77, "asymmetry": 0.03, "isotope": "2H", "quadrupole_coupling_size_MHz": 0.192, "highest_NQR_line_MHz": 0.145}, "H7": {"Vzz_1e21_V_per_m2": 2.7, "asymmetry": 0.04, "isotope": "2H", "quadrupole_coupling_size_MHz": 0.187, "highest_NQR_line_MHz": 0.142}, "H8": {"Vzz_1e21_V_per_m2": 2.89, "asymmetry": 0.08, "isotope": "2H", "quadrupole_coupling_size_MHz": 0.199, "highest_NQR_line_MHz": 0.154}, "H9": {"Vzz_1e21_V_per_m2": 2.61, "asymmetry": 0.06, "isotope": "2H", "quadrupole_coupling_size_MHz": 0.18, "highest_NQR_line_MHz": 0.138}, "O1": {"Vzz_1e21_V_per_m2": -12.6, "asymmetry": 0.66, "isotope": "17O", "quadrupole_coupling_size_MHz": 7.77, "highest_NQR_line_MHz": 2.18}, "O2": {"Vzz_1e21_V_per_m2": -15.3, "asymmetry": 0.15, "isotope": "17O", "quadrupole_coupling_size_MHz": 9.48, "highest_NQR_line_MHz": 2.83}, "O3": {"Vzz_1e21_V_per_m2": -17.8, "asymmetry": 0.23, "isotope": "17O", "quadrupole_coupling_size_MHz": 11.0, "highest_NQR_line_MHz": 3.26}, "O4": {"Vzz_1e21_V_per_m2": 13.3, "asymmetry": 0.21, "isotope": "17O", "quadrupole_coupling_size_MHz": 8.25, "highest_NQR_line_MHz": 2.45}, "N": {"Vzz_1e21_V_per_m2": 1.9, "asymmetry": 0.99, "isotope": "14N", "quadrupole_coupling_size_MHz": 0.94, "highest_NQR_line_MHz": 0.937}, "Cl1": {"Vzz_1e21_V_per_m2": 34.8, "asymmetry": 0.1, "Vzz_axis": "towards a neighbouring C", "isotope": "35Cl", "quadrupole_coupling_size_MHz": 68.8, "highest_NQR_line_MHz": 34.5}, "Cl2": {"Vzz_1e21_V_per_m2": 35.7, "asymmetry": 0.18, "Vzz_axis": "towards a neighbouring C", "isotope": "35Cl", "quadrupole_coupling_size_MHz": 70.5, "highest_NQR_line_MHz": 35.5}}}, "ground_state": {"method": "r²SCAN+rVV10", "program": "dft", "energy_above_hull_meV_per_atom": 290, "magnetic_order": "none"}, "notes_on_the_results": {"notes": ["By Löwdin's projections, Cl1's p orbital along the axis of Vzz holds 1.28 electrons, and the two across it 1.94 each on average; Cl2's p orbital along the axis of Vzz holds 1.27 electrons, and the two across it 1.93 each on average. These counts move charge from anions to cations, so they compare only between sites with like neighbours, and to about 0.03 electron. In our tests such counts followed large changes of a gradient, but not always those of about 10%.", "Where the asymmetry is near 1, Vzz's sign and axis say little.", "The remaining notes are on the crystal's structure and ground state.", "In our tests on crystals of molecules, so narrow a gap in r²SCAN+rVV10 was typically 25 to 40% narrower than HSE06's, which may itself be too narrow."]}, "run_times": {"this_property": ["r²SCAN+rVV10 single point with electric field gradients (56 atoms, 80 k-points): 31 s on 16 vCPUs (AMD EPYC).", "r²SCAN+rVV10 single point (56 atoms, 80 k-points): 41 s on 16 vCPUs (AMD EPYC).", "Together these used 19 vCPU-minutes."]}}